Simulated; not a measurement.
{"formula": "ZrCuSi2", "space_group": "I4/mmm", "property": "plasma frequency and Fermi velocity", "method": {"name": "r²SCAN", "program": "The DFT code and BoltzTraP2 26.3.1", "known_error": "In our tests on 28 metals, its plasma frequencies missed the measured ones by 13% in the median and were mostly too high, most of all in the magnets Fe and FeSn, at 1.7 and 2.6 times the measured."}, "notes": ["BoltzTraP2 interpolated the bands from 975 irreducible k-points. The sums over the Fermi surface are at 300 K, without spin–orbit coupling. The plasma frequency is Drude's, unscreened. All electrons are taken to have one mean free path λ, which isn't calculated. Correlations that make electrons heavier are left out."], "caution": "The crystal's structure or ground state is in some doubt; see the notes after the results.", "values": {"plasma_frequency_eV": 4.2, "rms_fermi_velocity_1e5_m_per_s": 5.99, "resistivity_times_mean_free_path_1e-16_ohm_m2": 18.4, "lowest_plasma_frequency_eV": 2.87, "highest_plasma_frequency_eV": 4.73, "resistivity_times_mean_free_path_along_best_axis_1e-16_ohm_m2": 15.5, "resistivity_times_mean_free_path_along_worst_axis_1e-16_ohm_m2": 29.8}, "structure": {"cell": {"a": 3.714, "c": 17.992}, "sites": [["Zr", "4e", 0, 0, 0.116], ["Cu", "4d", 0, 0.5, 0.25], ["Si", "4c", 0, 0.5, 0], ["Si", "4e", 0, 0, 0.3328]], "relaxed_in": "r²SCAN", "starting_structure": "a calculated one from the Alexandria database"}, "ground_state": {"method": "r²SCAN", "program": "dft", "energy_above_hull_meV_per_atom": 89, "magnetic_order": "none"}, "notes_on_the_results": {"notes": ["The plasma frequency is 4.73 eV in the ab plane and 2.87 along c, with a root mean square of 4.20. On their own k-mesh, these sums have 0.29 states per eV and atom at the Fermi level.", "The resistivity times λ is 15.5 × 10⁻¹⁶ Ω m² in the ab plane and 29.8 along c, with a harmonic mean of 18.4.", "The remaining notes are on the crystal's structure and ground state.", "Another structure of this formula, one from the Materials Project in space group P4/nmm, lies 66 meV per atom below the crystal."]}, "run_times": {"this_property": ["r²SCAN single point with band energies, 2 runs (8 atoms, 512 k-points): 16 s (bands at 72 k-points) and 24 s (bands at 180 k-points) on 4 vCPUs (Intel Xeon).", "r²SCAN single point with band energies, 5 runs (8 atoms, 512 k-points): from 5 s to 17 s (both of those: bands at 320 k-points) on 16 vCPUs, summing to 49 s.", "BoltzTraP2, band interpolation and Boltzmann transport, 4 runs (8 atoms): from 3 s (3 bands, 72 irreducible k-points) to 8 s (4 bands, 975 irreducible k-points) on 4 vCPUs (AMD EPYC), summing to 20 s.", "Together these used 17 vCPU-minutes."]}}